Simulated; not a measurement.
{"formula": "CaYPdAu", "space_group": "Amm2", "property": "electric field gradients and quadrupole couplings", "method": {"name": "r²SCAN", "program": "our DFT code", "known_error": "These runs use's own PAW data, which differ from the ground state's."}, "notes": ["The gradients are for atoms at rest. Vzz is the tensor's principal value of largest size. A coupling is the size of eQVzz/h, for the isotope's tabulated quadrupole moment Q (Stone, IAEA, INDC(NDS)-0833, 2021).", "Spin–orbit coupling is left out, which can move the gradients at and beside Au. In our tests it moved some heavy elements' by next to nothing, and Bi's in Bi₂Se₃ by over half."], "caution": "Some of these results are doubtful; see the notes after them.", "structure": {"cell": {"a": 4.489, "b": 3.861, "c": 10.855}, "sites": [["Ca", "2a", 0, 0, 0], ["Y", "2b", 0.5, 0, 0.2783], ["Pd", "2a", 0, 0, 0.7268], ["Au", "2b", 0.5, 0, 0.561]], "relaxed_in": "r²SCAN", "starting_structure": "a calculated one from the Alexandria database"}, "values": {"sites": {"Ca": {"Vzz_1e21_V_per_m2": -0.74, "asymmetry": 0.39, "isotope": "43Ca", "quadrupole_coupling_size_MHz": 0.734, "highest_NQR_line_MHz": 0.155}, "Y": {"Vzz_1e21_V_per_m2": -2.77, "asymmetry": 0.12}, "Pd": {"Vzz_1e21_V_per_m2": 5.89, "asymmetry": 0.52, "isotope": "105Pd", "quadrupole_coupling_size_MHz": 94.0, "highest_NQR_line_MHz": 26.9}, "Au": {"Vzz_1e21_V_per_m2": 12.6, "asymmetry": 0.22, "Vzz_axis": "along b", "isotope": "197Au", "quadrupole_coupling_size_MHz": 166, "highest_NQR_line_MHz": 83.8}}}, "ground_state": {"method": "r²SCAN", "program": "our DFT code", "energy_above_hull_meV_per_atom": 36, "magnetic_order": "none"}, "notes_on_the_results": {"notes": ["By Löwdin's projections in our DFT code, Au's d orbitals hold 9.65 electrons, and dxy + dx²−y² − (dxz + dyz)/2 − dz² is −0.02, with z along the axis of Vzz. These counts move charge from anions to cations, so they compare only between sites with like neighbours, and to about 0.03 electron. A positive imbalance makes Vzz more positive, but uneven p orbitals, which aren't counted, often outweigh it.", "The gradient at Pd is what is left of large parts that cancel. In our repeats of gradients over 0.3 × 10²¹ V/m² that passed our other checks, our DFT code's and VASP's sizes differed by over a quarter at 3 of 36 sites of Pd.", "The gradient at Au is less sure than the known error says. Those of linear gold(I) were 11 to 38% too small, and those of square-planar gold(III) up to 1.9 mm/s off, most of all where the measured one is near zero.", "At Ca, Y and Pd, a coarser mesh of k-points may change the gradient by up to a quarter, or by 0.04 × 10²¹ V/m² where it is small."]}, "run_times": {"this_property": ["Our DFT code, r²SCAN single point with electric field gradients (4 atoms, 10,584 k-points): 4.9 min on 4 vCPUs (Intel Xeon).", "Our DFT code, r²SCAN single point with electric field gradients on a coarser k-mesh as a check (4 atoms, 4,224 k-points): 76 s on 4 vCPUs (Intel Xeon).", "Our DFT code, r²SCAN single point (4 atoms, 2,160 k-points): 65 s on 4 vCPUs (Intel Xeon).", "Together these used 29 vCPU-minutes."]}}